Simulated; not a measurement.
{"property": "XPS core-level shifts at a defect", "host": "wurtzite AlN", "formula": "AlN", "space_group": "P6_3mc", "defect": "O on a site of N next to O on a site of N", "symbol": "O_N–O_N(0)", "charge": 0, "series": ["Core-level shifts of O in wurtzite AlN", "Core-level shifts of the host's atoms around a guest on a site of N next to O on a site of N in wurtzite AlN"], "method": "Every value is calculated by DFT, and not measured, in the plane-wave PAW program VASP 6.6.1. The cell has 160 sites, on a lattice from r²SCAN in our DFT code, with one mean-value k-point, a cutoff of 410 eV and the PAW files Al_GW, N and O. The start is the lowest state of this charge in an earlier search of many sites, shapes and spins, in r²SCAN and HSE06. Its relaxation is in the meta-GGA r²SCAN, as a closed shell. That state's bonds, charges and core levels are used to choose at most three atoms, within 5.5 Å of the defect. On that structure, r²SCAN, the screened hybrid HSE06 and the GGA PBEsol give each one's binding energy as the difference of two total energies (ΔSCF), without and with a whole core hole. Its electron leaves the cell, the valence electrons relax, and the atoms and the other core electrons are held. The hole has no spin, and there is no spin–orbit coupling. Such an energy holds a constant of the PAW file, so only its shift is given, from a reference in the same supercell. Our own code aligns each cell with the perfect one by its far atoms' core levels, and takes out the potential of a charged defect's images, as Kumagai and Oba's point charges (Phys. Rev. B 89, 195205) in the crystal's calculated static permittivity. Bader charges are from critic2, with the smooth valence density summed in the whole density's basins, so they can differ from all-electron ones. The warm-ups start from neutral atoms' density, which in a charged cell draws a harmless warning from VASP's mixer (BRMIX).", "definitions": "A positive shift is to a higher binding energy. It's that between two peaks of one sample, with one Fermi level, in the limit of few defects. A defect that moves the Fermi level also moves all the peaks together, which isn't counted. A charged defect's own potential is counted, with no screening by free carriers or by a nearby defect of the other sign. The initial-state part is from the Kohn–Sham core level in the ground state, and the screening part is the rest, which is negative where the electrons screen the hole better than at the reference. The final state is the one that an SCF with a closed shell reached, and there are no satellites, widths or intensities. Few atoms lie beside a dilute defect, so a shift doesn't show that its peak could be seen. A small v is a vacancy.", "lab_check": "This method missed its lab check, whose mark was a mean miss of 25%. On 36 shifts of a host's atom with one or two known bonds changed, r²SCAN's mean miss was 0.63 eV, or 56% of the measured shifts' mean size (59% in HSE06 and 52% in PBEsol). Of the 34 that were measured at 0.3 eV or more, it gave 33 the right sign and 1 almost no shift, but it gave the smaller shift of Si–H in silicon the wrong sign. All are lines of O, C, Si, Ge or As, so no metal's line was checked, and none was measured at a lone defect in a bulk crystal. They are of the same bond at a surface, at an interface or in a film, where its strain, screening and charge differ. Our shift was too large in 13 of the 14 where our defect was charged (mostly O–H), and too small in 15 of the 22 where it was neutral. On 6 shifts between two forms of a guest, mostly in heavily doped or implanted samples, r²SCAN's mean miss was 2.55 eV (89%), with every sign right. Most of that miss is from two shifts in SiO₂ between forms of opposite charge, which it made about 2.5 times too large.", "known_error": "In our tests in r²SCAN, a cell about twice as large moved 35 shifts at 16 charged defects by a mean 0.02 eV (1.5% of their mean size) and at most 0.08, and 12 shifts at 6 neutral ones by a mean 0.04 eV (6%) and at most 0.15, at a deep defect in silicon. A cutoff of 600 eV with harder PAW files for the light elements moved 20 shifts by a mean 0.01 eV (0.7%). Like atoms' core levels in the perfect cells differ by up to 0.04 eV, and mostly by under 0.01, so a shift of under 0.1 eV means little. Searching 61 defects again, with three times the random moves, found a lower state at 7 of their 183 stable charges (4%).", "notes": ["In our tests on a few gas molecules, the frozen core of this PAW file for Al put two Al 2p shifts a mean 0.15 eV (12%) off all-electron ΔSCF's in PySCF."], "lines": [{"line": "O 1s", "atom": "O1", "which": "the defect's own O", "neighbours_in_r²SCAN": "3 Al at 1.80 to 1.82 Å", "against": "the line of O_N(+1) in the same crystal", "shift_eV": {"r²SCAN": -2.47, "HSE06": -2.46, "PBEsol": -2.31}, "agreement_between_methods": "The three methods agree on the sign. They span 0.16 eV, or 7% of their mean size.", "parts_in_r²SCAN_eV": {"initial_state": -2.48, "screening": 0.01}, "alignment_and_images_included_in_r²SCAN_eV": -0.4, "reference_sites_in_r²SCAN": [{"neighbours": "4 Al at 1.95 to 1.98 Å", "Bader_charge_e": -1.74}]}, {"line": "O 1s", "atom": "O2", "which": "the defect's own O", "neighbours_in_r²SCAN": "3 Al at 1.82 to 1.86 Å", "against": "the line of O_N(+1) in the same crystal", "shift_eV": {"r²SCAN": -1.55, "HSE06": -1.56, "PBEsol": -1.48}, "agreement_between_methods": "The three methods agree on the sign. They span 0.08 eV, or 5% of their mean size.", "parts_in_r²SCAN_eV": {"initial_state": -1.71, "screening": 0.16}, "alignment_and_images_included_in_r²SCAN_eV": -0.4, "reference_sites_in_r²SCAN": [{"neighbours": "4 Al at 1.95 to 1.98 Å", "Bader_charge_e": -1.74}]}, {"line": "Al 2p", "atom": "Al4", "which": "the Al whose bonds the defect changes most, or one of several such, which is on or near a site of its own, 1.8 Å from the nearest part of the defect", "neighbours_in_r²SCAN": "1 O at 1.80 Å, 2 N at 1.89 to 1.90 Å and 1 Al at 2.56 Å", "against": "the line of Al in the perfect crystal", "shift_eV": {"r²SCAN": -0.39, "HSE06": -0.33, "PBEsol": -0.29}, "agreement_between_methods": "The three methods agree on the sign. They span 0.10 eV, or 30% of their mean size.", "parts_in_r²SCAN_eV": {"initial_state": -0.08, "screening": -0.31}, "alignment_and_images_included_in_r²SCAN_eV": 0.01, "reference_sites_in_r²SCAN": [{"neighbours": "4 N at 1.89 to 1.90 Å", "Bader_charge_e": 2.4}]}], "structure_in_r²SCAN": {"shape": "One O lies 0.95 Å from a 4-fold site of N, with 3 Al at 1.80 to 1.82 Å. One O lies on a 4-fold site of N, with 3 Al at 1.82 to 1.86 Å. Those two atoms are 2.63 Å apart. Of the host's other atoms, these have drawn together: Al–Al from 3.11 to 2.56 Å.", "largest_force_eV_per_Å": 0.02, "triplet_above_the_closed_shell_at_this_structure_and_k_point_eV": 2.03, "nearest_and_most_shifted_atoms": {"columns": "atom, x, y and z (Å from the defect's middle), and initial-state shift (eV; Al 2p, N 1s and O 1s) from its own site in the perfect crystal, or for one of the defect's own atoms from its reference", "rows": ["O1 -1.297 0.164 -0.158 -2.48", "O2 1.298 -0.164 0.159 -1.71", "Al3 -1.938 -0.213 -1.797 +0.25", "Al4 -1.053 -1.272 0.907 -0.08", "Al5 2.669 -1.166 0.815 +0.32", "Al6 -1.945 1.584 0.784 +0.35", "Al7 1.094 1.569 0.795 +0.43", "Al8 1.075 -0.270 -1.683 +0.43", "N9 -0.417 2.530 0.235 -0.21", "N10 -2.038 1.577 -2.325 -0.12", "N11 -0.434 -1.196 -2.314 -0.06", "Al12 -0.484 2.441 -1.663 +0.03", "N13 4.208 -0.274 0.229 +0.01", "N14 2.651 2.429 0.222 +0.00", "N15 2.632 -1.166 -2.250 +0.08", "N16 1.060 1.519 -2.239 +0.09", "Al17 -3.610 -1.319 0.981 -0.65", "N18 -3.687 -3.073 0.222 -0.33", "N19 -3.721 -1.234 2.886 -0.38"]}, "references": {"O_N(+1)": "One O lies on a 4-fold site of N, with 4 Al at 1.95 to 1.98 Å."}, "primitive_cell_Å": ["3.1071 0.0000 0.0000", "-1.5536 2.6908 0.0000", "0.0000 0.0000 4.9789"], "supercell_matrix": [[-4, 0, 0], [1, -2, 2], [2, 5, 0]], "nearest_image_Å": 12.4}, "run_times": ["r²SCAN relaxation in VASP, with core levels and a triplet's single point, 2 runs (160 atoms): 496 to 497 s each on 16 vCPUs (AMD EPYC).", "r²SCAN relaxation of the perfect cell in VASP, with core levels (160 atoms): 205 s on 16 vCPUs (AMD EPYC).", "r²SCAN single point in VASP, and its Bader charges in critic2, 3 runs (160 atoms): 201 to 245 s each on 16 vCPUs (AMD EPYC).", "r²SCAN single points without a core hole and with each, in VASP, from a semilocal warm-up, 4 runs (160 atoms): 252 to 801 s each on 16 vCPUs (AMD EPYC, Intel Xeon).", "HSE06 single point without a core hole, in VASP, from a semilocal warm-up, 3 runs (160 atoms): 359 to 627 s each on 16 vCPUs (AMD EPYC, Intel Xeon).", "HSE06 single point with a core hole, in VASP, from a semilocal warm-up, 6 runs (160 atoms): 383 to 797 s each on 16 vCPUs (AMD EPYC).", "PBEsol single points without a core hole and with each, in VASP, from a semilocal warm-up, 4 runs (160 atoms): 89 to 368 s each on 16 vCPUs (AMD EPYC, Intel Xeon).", "PBEsol single point without a core hole, in VASP, from a semilocal warm-up (160 atoms): 59 s on 16 vCPUs (Intel Xeon)."]}